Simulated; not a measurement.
{"material": "amorphous SiO₂/largely crystalline HfO₂ with an oxide layer of 50% Nb and 50% Ti", "family": "dipole layers between amorphous silica and largely crystalline hafnia", "design": {"dopant": "Nb", "codopant": "Ti", "share": 50}, "added_cations_1e14_per_cm2": {"Nb": 3.63, "Ti": 3.63}, "method": "Learned potentials made this structure. NEP89 quenched the two films, and PET-MAD relaxed them, and then, with every mass set to 25 u, melted the middle of the stack at 5000 K, held it at 3200 K for 4.5 ps, cooled it to 1400 K in 9 ps and then to 100 K, and relaxed it. r²SCAN at 500 eV (PAW, Γ point, dipole correction) then relaxed it for up to 12 steps, towards 0.12 eV/Å. Atoms tagged 0 stayed where the potentials put them, and those tagged 2 moved as one body. The undoped stacks' and crystalline oxides' values were calculated beforehand in the DFT code, with the same PAW files. A threshold shift is the vacuum step of a blank, which is the same stack with a layer of HfO₂, less this stack's.", "check_against_measurements": "This method missed its check: for six elements, differences between mean shifts were 0.32 V off, where 0.25 was allowed and predicting no change gives 0.44. That supports a large change's direction, and not its size. The other quantities are unchecked. No measured shift was compared for Nb. Measured with Ti alone, in other stacks: about +0.25 V for 1 nm of its oxide (Maeng et al., Applied Physics Letters 96, 082905, 2010).", "limits": "There is no silicon channel, gate metal or fixed charge, and the layer was put at the interface by hand. The potentials have no explicit long-range electrostatics. PET-MAD's energies favour large dipoles more than r²SCAN's do, so it probably exaggerates differences between layers. The slab's free faces can set its gap. The melt's height is fixed by an assumed volume for each oxide, which the added thickness mostly repeats.", "note": "This is one small glass. Its step scatters from glass to glass by 0.6 to 1.2 V, depending on the layer, so only the mean of many is a prediction. A state's shares are as the DFT code divides it among the atoms, and another division would give other shares.", "zero_of_the_shifts": "The blank only adds HfO₂ to HfO₂, which should shift nothing, yet its vacuum step lies 0.26 ± 0.05 V from that of the stack with no layer, for an unknown cause. So the zero of these shifts is unsure by about that much, and those from the blank were mostly more negative than the measured ones. This layer's mean shift is negative from the blank and positive from the stack with no layer, so the calculation doesn't show which way it moves a threshold.", "threshold_shift_of_all_cells_V": {"mean": -0.101, "standard_error": 0.06, "cells": 127, "mean_from_the_stack_with_no_layer": 0.162}, "r2SCAN": {"vacuum_step_hafnia_less_silica_eV": -1.597, "slab_gap_eV": 3.442, "highest_filled_state_shares": {"Si": 0.0, "O": 0.96, "Hf": 0.04, "Ti": 0.0, "Nb": 0.0}, "lowest_empty_state_shares": {"Si": 0.0, "O": 0.2, "Hf": 0.03, "Ti": 0.59, "Nb": 0.17}, "threshold_shift_V": -0.019, "largest_force_left_eV_per_angstrom": 0.079, "dopants": {"Nb": {"effective_coordination_number": 4.73, "oxygen_bond_angstrom": 1.942, "share_of_its_oxygens_on_Si": 0.15, "share_of_its_oxygens_on_Hf": 0.7}, "Ti": {"effective_coordination_number": 4.06, "oxygen_bond_angstrom": 1.834, "share_of_its_oxygens_on_Si": 0.47, "share_of_its_oxygens_on_Hf": 0.33}}, "Si_O_Si_bridges": 42, "oxygens_on_one_Si": 12, "O_O_bonds": 0}, "structure_from_the_learned_potentials": {"cell_angstrom": [10.5, 10.5, 29.0], "elements": "Si O Si O O O O O O Si O O O O Si Si O Si O Si O O O O Si O Si Si O O Si O O Si Si Si O O O Si O Si O O O Si Si Si Si O O O O O O O O O O O Si Si O O Si O O Si O O O O Hf O O O O O O O O O O O Hf Hf Hf O Hf O O O O O Hf Hf O O Hf O Hf O O O Hf O O O O Hf Hf O O Hf O O O O Hf Hf O O Hf Hf O O Hf O O Hf O O O Hf Hf O O O Hf O Hf O Hf O O O Ti O Nb Nb O O O O Ti Nb O O Ti O O Nb O Ti O O O O O O", "tags": "11101010110010101110000110000110000010011010110111100110111000100001110011112122211211121222111221212222121122212221211121121112211112211221222211111111111111111111111111", "positions_angstrom": [[5.018, 8.225, 11.669], [8.458, 1.502, 11.778], [2.295, 8.273, 11.313], [9.895, 1.526, 6.068], [4.782, 3.509, 12.94], [2.95, 8.216, 5.346], [3.595, 7.449, 11.846], [3.954, 6.67, 8.77], [10.087, 1.269, 9.986], [10.305, 3.287, 16.231], [7.539, 0.433, 5.299], [5.524, 9.154, 5.271], [0.939, 7.511, 11.736], [8.316, 4.594, 7.711], [8.336, 10.398, 11.473], [4.426, 3.384, 8.593], [2.358, 5.209, 14.529], [7.272, 4.359, 8.966], [1.877, 2.519, 10.164], [0.412, 2.685, 6.611], [1.203, 8.597, 7.257], [1.874, 0.763, 8.235], [1.94, 2.366, 6.194], [7.185, 5.489, 10.168], [7.448, 6.172, 11.644], [10.326, 4.081, 6.046], [7.068, 9.426, 5.741], [8.041, 10.284, 8.34], [0.317, 2.795, 8.24], [5.123, 8.687, 10.097], [3.407, 0.089, 12.712], [9.375, 7.399, 7.291], [2.1, 6.208, 6.84], [9.219, 7.242, 5.674], [4.06, 9.236, 6.0], [2.875, 1.327, 7.045], [0.879, 2.122, 16.01], [3.12, 4.274, 8.265], [8.546, 5.795, 5.348], [9.114, 2.469, 10.643], [7.46, 9.845, 12.71], [1.636, 7.568, 6.067], [9.691, 9.507, 11.577], [5.764, 4.244, 8.24], [7.887, 3.067, 9.764], [3.871, 3.066, 11.686], [8.265, 1.59, 6.176], [3.996, 8.27, 9.0], [10.012, 7.993, 11.126], [4.556, 3.14, 10.206], [7.726, 10.175, 9.938], [0.289, 7.352, 5.141], [3.415, 0.221, 6.001], [8.839, 6.993, 11.532], [2.553, 8.58, 9.716], [9.588, 9.929, 8.005], [10.08, 3.7, 11.1], [3.593, 1.478, 11.947], [5.529, 1.125, 14.207], [7.849, 1.303, 7.755], [10.303, 8.498, 8.054], [2.657, 5.803, 8.314], [1.499, 5.66, 9.473], [7.112, 9.356, 7.373], [8.732, 4.411, 6.167], [4.313, 8.902, 7.551], [8.168, 8.371, 5.139], [0.937, 1.668, 9.193], [2.252, 9.743, 11.978], [10.292, 7.982, 9.55], [4.19, 2.051, 7.691], [7.878, 3.098, 5.675], [4.237, 9.997, 18.587], [3.995, 10.02, 16.467], [6.062, 3.426, 18.081], [2.523, 8.856, 18.345], [0.726, 4.297, 23.86], [0.621, 4.679, 16.496], [4.227, 4.297, 23.86], [0.726, 9.546, 23.86], [9.478, 1.888, 21.851], [4.373, 3.245, 19.91], [2.821, 0.384, 14.196], [7.727, 9.545, 23.86], [6.518, 9.99, 14.401], [4.414, 4.663, 18.38], [5.936, 7.391, 19.683], [4.228, 9.546, 23.86], [2.419, 7.394, 19.737], [5.978, 9.863, 22.04], [5.975, 1.89, 21.851], [9.478, 9.862, 22.04], [7.631, 8.528, 19.368], [7.456, 0.229, 16.045], [0.722, 4.741, 18.596], [2.476, 8.395, 23.431], [4.224, 7.105, 23.798], [0.689, 5.98, 20.244], [9.478, 3.146, 23.433], [9.326, 0.501, 18.175], [4.228, 5.73, 22.33], [7.729, 4.296, 23.861], [7.73, 7.104, 23.801], [4.228, 1.856, 23.807], [9.413, 7.438, 19.775], [2.477, 4.615, 22.042], [4.275, 8.534, 20.089], [8.08, 5.591, 16.206], [9.478, 4.61, 22.038], [5.978, 3.145, 23.434], [9.478, 8.395, 23.431], [7.784, 0.841, 20.295], [0.727, 7.104, 23.804], [4.229, 0.484, 22.335], [2.471, 7.141, 21.846], [6.189, 0.374, 18.372], [0.728, 1.855, 23.806], [0.654, 8.51, 20.009], [7.7, 4.73, 18.401], [0.773, 9.91, 18.447], [2.479, 1.893, 21.852], [2.573, 0.954, 18.163], [9.455, 1.948, 19.712], [2.477, 3.147, 23.435], [4.249, 0.797, 20.178], [1.859, 6.352, 18.044], [2.55, 2.259, 19.742], [5.978, 4.613, 22.042], [5.978, 7.139, 21.848], [6.118, 2.017, 19.697], [7.754, 6.016, 20.186], [0.651, 3.197, 19.928], [7.879, 3.296, 19.808], [7.728, 0.48, 22.333], [0.727, 5.732, 22.33], [2.535, 3.81, 18.337], [7.617, 5.226, 12.964], [7.727, 1.854, 23.802], [0.729, 0.483, 22.334], [0.088, 7.074, 15.531], [7.73, 5.73, 22.331], [9.48, 7.138, 21.848], [5.977, 8.396, 23.43], [2.478, 9.867, 22.043], [3.972, 6.152, 16.671], [5.594, 8.24, 14.833], [1.302, 4.2, 10.613], [6.098, 5.924, 18.298], [4.355, 8.022, 16.162], [1.917, 6.217, 15.832], [1.139, 10.1, 16.449], [3.672, 2.456, 15.844], [7.876, 8.367, 16.364], [9.246, 3.416, 15.018], [4.959, 2.769, 14.61], [7.839, 9.866, 17.655], [0.721, 0.706, 20.093], [5.374, 8.374, 17.842], [7.846, 4.56, 14.694], [6.25, 7.25, 11.986], [2.698, 7.93, 15.31], [2.402, 0.859, 15.979], [9.553, 3.295, 17.771], [9.214, 7.145, 16.609], [2.634, 4.162, 11.794], [9.441, 6.02, 18.273], [4.782, 9.598, 12.618], [9.724, 8.54, 17.944], [6.388, 3.721, 15.218], [4.112, 5.968, 19.98]]}, "structure_after_r2SCAN": {"cell_angstrom": [10.5, 10.5, 29.0], "elements": "Si O Si O O O O O O Si O O O O Si Si O Si O Si O O O O Si O Si Si O O Si O O Si Si Si O O O Si O Si O O O Si Si Si Si O O O O O O O O O O O Si Si O O Si O O Si O O O O Hf O O O O O O O O O O O Hf Hf Hf O Hf O O O O O Hf Hf O O Hf O Hf O O O Hf O O O O Hf Hf O O Hf O O O O Hf Hf O O Hf Hf O O Hf O O Hf O O O Hf Hf O O O Hf O Hf O Hf O O O Ti O Nb Nb O O O O Ti Nb O O Ti O O Nb O Ti O O O O O O", "tags": "11101010110010101110000110000110000010011010110111100110111000100001110011112122211211121222111221212222121122212221211121121112211112211221222211111111111111111111111111", "positions_angstrom": [[5.108, 8.242, 11.614], [8.492, 1.507, 11.779], [2.374, 8.279, 11.338], [9.895, 1.526, 6.068], [4.912, 3.387, 12.902], [2.95, 8.216, 5.346], [3.689, 7.452, 11.822], [3.954, 6.67, 8.77], [10.1, 1.289, 9.987], [10.548, 3.493, 16.012], [7.539, 0.433, 5.299], [5.524, 9.154, 5.271], [1.013, 7.512, 11.738], [8.316, 4.594, 7.711], [8.44, 10.406, 11.442], [4.426, 3.384, 8.593], [2.532, 5.44, 14.266], [7.274, 4.365, 8.95], [1.897, 2.543, 10.146], [0.412, 2.685, 6.611], [1.203, 8.597, 7.257], [1.874, 0.763, 8.235], [1.94, 2.366, 6.194], [7.225, 5.552, 10.091], [7.518, 6.225, 11.55], [10.326, 4.081, 6.046], [7.068, 9.426, 5.741], [8.041, 10.284, 8.34], [0.317, 2.795, 8.24], [5.216, 8.638, 10.029], [3.545, 0.1, 12.595], [9.375, 7.399, 7.291], [2.1, 6.208, 6.84], [9.219, 7.242, 5.674], [4.06, 9.236, 6.0], [2.875, 1.327, 7.045], [1.146, 2.35, 15.805], [3.12, 4.274, 8.265], [8.546, 5.795, 5.348], [9.136, 2.494, 10.65], [7.65, 9.786, 12.71], [1.636, 7.568, 6.067], [9.821, 9.549, 11.503], [5.764, 4.244, 8.24], [7.902, 3.098, 9.786], [3.95, 3.032, 11.657], [8.265, 1.59, 6.176], [4.03, 8.265, 8.994], [10.106, 8.015, 11.101], [4.615, 3.188, 10.189], [7.761, 10.17, 9.944], [0.289, 7.352, 5.141], [3.415, 0.221, 6.001], [8.908, 7.042, 11.492], [2.619, 8.626, 9.747], [9.588, 9.929, 8.005], [10.12, 3.701, 11.127], [3.695, 1.432, 11.736], [5.871, 1.057, 14.262], [7.849, 1.303, 7.755], [10.303, 8.498, 8.054], [2.657, 5.803, 8.314], [1.532, 5.655, 9.503], [7.112, 9.356, 7.373], [8.732, 4.411, 6.167], [4.313, 8.902, 7.551], [8.168, 8.371, 5.139], [0.95, 1.683, 9.192], [2.31, 9.723, 12.055], [10.376, 7.957, 9.531], [4.19, 2.051, 7.691], [7.878, 3.098, 5.675], [4.467, 10.189, 18.405], [4.2, 10.189, 16.304], [6.301, 3.615, 17.872], [2.761, 9.046, 18.145], [0.964, 4.519, 23.634], [0.847, 4.898, 16.261], [4.465, 4.519, 23.634], [0.965, 9.768, 23.634], [9.717, 2.11, 21.625], [4.602, 3.462, 19.683], [3.08, 0.609, 14.064], [7.965, 9.767, 23.634], [6.97, 9.982, 14.499], [4.64, 4.846, 18.142], [6.15, 7.58, 19.459], [4.466, 9.768, 23.634], [2.648, 7.591, 19.519], [6.216, 10.085, 21.814], [6.214, 2.112, 21.625], [9.716, 10.084, 21.814], [7.842, 8.725, 19.161], [7.896, 0.61, 15.983], [0.944, 4.971, 18.373], [2.714, 8.617, 23.205], [4.462, 7.328, 23.572], [0.908, 6.199, 20.021], [9.716, 3.368, 23.207], [9.671, 0.776, 18.004], [4.466, 5.953, 22.104], [7.967, 4.518, 23.635], [7.968, 7.326, 23.575], [4.467, 2.078, 23.581], [9.629, 7.656, 19.548], [2.715, 4.837, 21.816], [4.509, 8.75, 19.91], [8.261, 5.818, 15.989], [9.716, 4.832, 21.812], [6.216, 3.367, 23.208], [9.716, 8.617, 23.206], [8.036, 1.034, 20.035], [0.965, 7.326, 23.578], [4.467, 0.706, 22.109], [2.71, 7.363, 21.621], [6.402, 0.571, 18.166], [0.966, 2.077, 23.58], [0.871, 8.722, 19.781], [7.922, 4.945, 18.177], [1.029, 10.128, 18.262], [2.717, 2.115, 21.626], [2.778, 1.134, 17.985], [9.71, 2.206, 19.519], [2.715, 3.369, 23.209], [4.481, 1.025, 19.964], [2.066, 6.573, 17.828], [2.77, 2.48, 19.532], [6.217, 4.835, 21.816], [6.216, 7.361, 21.622], [6.344, 2.232, 19.472], [7.989, 6.221, 19.953], [0.881, 3.444, 19.731], [8.116, 3.511, 19.588], [7.967, 0.703, 22.107], [0.965, 5.954, 22.105], [2.746, 4.022, 18.129], [7.705, 5.217, 12.814], [7.965, 2.076, 23.576], [0.967, 0.705, 22.108], [0.238, 7.307, 15.337], [7.968, 5.952, 22.105], [9.719, 7.36, 21.623], [6.215, 8.618, 23.204], [2.716, 10.089, 21.817], [4.137, 6.31, 16.44], [5.788, 8.357, 14.701], [1.353, 4.208, 10.664], [6.314, 6.11, 18.066], [4.515, 8.211, 15.994], [2.127, 6.406, 15.599], [1.354, 10.303, 16.266], [3.991, 2.575, 15.831], [8.052, 8.726, 16.084], [9.492, 3.594, 14.803], [5.267, 2.707, 14.557], [8.154, 10.188, 17.54], [0.988, 0.944, 19.908], [5.552, 8.526, 17.653], [8.037, 4.679, 14.539], [6.337, 7.275, 11.956], [2.866, 8.131, 15.103], [2.629, 1.059, 15.825], [9.806, 3.522, 17.55], [9.367, 7.395, 16.369], [2.708, 4.103, 11.829], [9.655, 6.265, 18.023], [4.89, 9.641, 12.471], [9.899, 8.8, 17.721], [6.655, 3.768, 15.113], [4.34, 6.177, 19.742]]}, "run_times": ["melt and quench of 2 cells with the learned potential PET-MAD, 64 runs (170 atoms): 3,146 to 6,176 s each on 4 vCPUs (AMD EPYC, Intel Xeon).", "r²SCAN relaxation, 128 runs (170 atoms): 121 to 944 s each on 16 vCPUs (AMD EPYC, Intel Xeon).", "HSE06 single point, 4 runs (170 atoms): 525 to 1,645 s each on 16 vCPUs (AMD EPYC, Intel Xeon)."]}